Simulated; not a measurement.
{"formula": "W5NiIr4", "space_group": "P4/mmm", "property": "plasma frequency and Fermi velocity", "method": {"name": "r²SCAN", "program": "The DFT code and BoltzTraP2 26.3.1", "known_error": "In our tests on 28 metals, its plasma frequencies missed the measured ones by 13% in the median and were mostly too high, most of all in the magnets Fe and FeSn, at 1.7 and 2.6 times the measured."}, "notes": ["BoltzTraP2 interpolated the bands from 2380 irreducible k-points. The sums over the Fermi surface are at 300 K, without spin–orbit coupling. The plasma frequency is Drude's, unscreened. All electrons are taken to have one mean free path λ, which isn't calculated. Correlations that make electrons heavier are left out."], "values": {"plasma_frequency_eV": 6.11, "rms_fermi_velocity_1e5_m_per_s": 6.25, "resistivity_times_mean_free_path_1e-16_ohm_m2": 9.26, "lowest_plasma_frequency_eV": 4.2, "highest_plasma_frequency_eV": 6.86, "resistivity_times_mean_free_path_along_best_axis_1e-16_ohm_m2": 7.37, "resistivity_times_mean_free_path_along_worst_axis_1e-16_ohm_m2": 19.1}, "structure": {"cell": {"a": 2.746, "c": 19.291}, "sites": [["W", "1a", 0, 0, 0], ["W", "2g", 0, 0, 0.2033], ["W", "2g", 0, 0, 0.4065], ["Ni", "1d", 0.5, 0.5, 0.5], ["Ir", "2h", 0.5, 0.5, 0.1017], ["Ir", "2h", 0.5, 0.5, 0.3049]], "relaxed_in": "r²SCAN", "starting_structure": "a calculated one from the Alexandria database"}, "ground_state": {"method": "r²SCAN", "program": "dft", "energy_above_hull_meV_per_atom": 59, "magnetic_order": "none"}, "notes_on_the_results": {"notes": ["The plasma frequency is 6.86 eV in the ab plane and 4.20 along c, with a root mean square of 6.11. On their own k-mesh, these sums have 0.53 states per eV and atom at the Fermi level.", "The resistivity times λ is 7.37 × 10⁻¹⁶ Ω m² in the ab plane and 19.1 along c, with a harmonic mean of 9.26."]}, "run_times": {"this_property": ["r²SCAN single point with band energies (10 atoms, 288 k-points, bands at 77 k-points): 27 s on 4 vCPUs (Intel Xeon).", "r²SCAN single point with band energies, 10 runs (10 atoms, 288 k-points): from 11 s (bands at 380 k-points) to 35 s (bands at 320 k-points) on 16 vCPUs (Intel Xeon), summing to 3.5 min.", "BoltzTraP2, band interpolation and Boltzmann transport, 5 runs (10 atoms, 15 bands): from 10 s (77 irreducible k-points) to 48 s (2,380 irreducible k-points) on 4 vCPUs (AMD EPYC), summing to 1.7 min.", "Together these used 65 vCPU-minutes."]}}